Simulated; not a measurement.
{"formula": "Nb2Ge", "space_group": "I4/mcm", "property": "relaxed structure and formation energy", "method": {"name": "r²SCAN", "program": "dft", "known_error": "On alloys and other crystals with few anions or none in our tests, it missed measured formation enthalpies by 0.05 eV per atom and volumes by 1.5% on average. Its competing phases and elements may have used any of our builds. Put on one zero, their energies agreed within 0.13 meV per atom in nine of ten, but about one magnetic run in fifty ended in another state."}, "notes": ["A learned potential took the relaxation's first steps, and DFT finished it. No distortion of lower symmetry was looked for, except any that an order of spins or orbitals brings, so the crystal may be unstable against one.", "The hull is built from a list of measured and predicted phases of these elements, in the same method. Most of those were relaxed by a learned potential and then loosely by DFT, which in a few left the potential's cell as it was.", "In our tests the cohesive energies of 22 transition metals missed by 0.4 eV per atom on average, and a compound carries its elements' errors in proportion.", "The states at the Fermi level are averaged over about 0.1 eV.", "The formation energy is relative to bcc Nb and diamond Ge."], "values": {"formation_energy_eV_per_atom": -0.427, "energy_above_hull_meV_per_atom": 85, "cohesive_energy_eV_per_atom": 6.01, "band_gap_eV": 0.0, "states_at_fermi_level_per_eV_per_atom": 0.62, "unenhanced_sommerfeld_coefficient_mJ_per_K2_per_mol_of_atoms": 1.46, "density_g_per_cm3": 8.4, "volume_Å3_per_atom": 17.03, "magnetic_order": "none", "dimensions_of_bonding": 3, "is_polar": false, "nearest_neighbours_Å": {"Ge–Ge": 2.66, "Nb–Ge": 2.68}, "neighbours": {"Nb": "4 Ge at 2.68 Å and 11 Nb at 2.79 to 3.32 Å", "Ge": "2 Ge at 2.66 Å and 8 Nb at 2.68 Å"}, "lowest_mixture_of_other_formulas": [{"formula": "Nb5Ge3", "space_group": "I4/mcm", "share_of_atoms": 0.667, "formation_energy_eV_per_atom": -0.555, "structure_is_from": "Alexandria"}, {"formula": "Nb3Ge", "space_group": "P4_2/n", "share_of_atoms": 0.333, "formation_energy_eV_per_atom": -0.376, "structure_is_from": "the Materials Project"}], "energy_above_that_mixture_meV_per_atom": 69}, "measured": ["Measured on GeNb2 (phase not stated): band gap 0 eV (a metal, no gap)."], "structure": {"cell": {"a": 6.195, "c": 5.325}, "sites": [["Nb", "8h", 0.1595, 0.6595, 0], ["Ge", "4a", 0, 0, 0.25]], "relaxed_in": "r²SCAN", "before_relaxation": {"source": "a calculated one from the Alexandria database", "space_group": "I4/mcm", "cell": {"a": 6.227, "c": 5.354}, "sites": [["Nb", "8h", 0.1595, 0.6595, 0], ["Ge", "4a", 0, 0, 0.25]]}}, "notes_on_the_results": {"notes": ["The crystal lies 85 meV per atom above another structure of this formula, one from Alexandria in space group Pnma. That structure has a formation energy of −0.511 eV per atom and 17.1 Å³ per atom, and is listed with 12 atoms in its primitive cell. On its own mesh of k-points, that structure's gap is zero in r²SCAN.", "No lower state came from starting with parallel or opposed spins."]}, "run_times": {"relaxation_and_ground_state": ["The learned potential PET-MAD, first guess at the structure, which DFT may not use (6 atoms): 9 s on 4 vCPUs (AMD EPYC).", "r²SCAN single point, 11 runs: from 5 s (6 atoms, 7×7×7 k-mesh, light settings) to 14 s (6 atoms, 7×7×7 k-mesh, spin-polarised, light settings) on 4 vCPUs (AMD EPYC), summing to 1.8 min.", "r²SCAN single point (12 atoms, 180 k-points, spin-polarised, light settings): 13 s on 16 vCPUs (AMD EPYC).", "r²SCAN relaxation (6 atoms, 360 k-points, 5 steps): 10 s on 4 vCPUs (AMD EPYC).", "r²SCAN single point with band energies (6 atoms, 8×8×8 k-mesh, bands at 216 k-points): 11 s on 4 vCPUs (AMD EPYC).", "Together these used 13 vCPU-minutes."]}}